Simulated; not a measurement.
{"material": "amorphous SiO₂/largely crystalline HfO₂ with an oxide layer of 50% Sr and 50% Ta", "family": "dipole layers between amorphous silica and largely crystalline hafnia", "design": {"dopant": "Ta", "codopant": "Sr", "share": 50}, "added_cations_1e14_per_cm2": {"Sr": 3.63, "Ta": 3.63}, "method": "Learned potentials made this structure. NEP89 quenched the two films, and PET-MAD relaxed them, and then, with every mass set to 25 u, melted the middle of the stack at 5000 K, held it at 3200 K for 4.5 ps, cooled it to 1400 K in 9 ps and then to 100 K, and relaxed it. r²SCAN at 500 eV (PAW, Γ point, dipole correction) then relaxed it for up to 12 steps, towards 0.12 eV/Å. Atoms tagged 0 stayed where the potentials put them, and those tagged 2 moved as one body. The undoped stacks' and crystalline oxides' values were calculated beforehand in the DFT code, with the same PAW files. A threshold shift is the vacuum step of a blank, which is the same stack with a layer of HfO₂, less this stack's.", "check_against_measurements": "This method missed its check: for six elements, differences between mean shifts were 0.32 V off, where 0.25 was allowed and predicting no change gives 0.44. That supports a large change's direction, and not its size. The other quantities are unchecked. Measured with Sr alone, in other stacks: the most negative of five caps of unknown dose (Kirsch et al., Applied Physics Letters, 2008), whose shifts were 0.25 to 0.6 V in size (Sivasubramani et al., VLSI Symposium 2007).", "limits": "There is no silicon channel, gate metal or fixed charge, and the layer was put at the interface by hand. The potentials have no explicit long-range electrostatics. PET-MAD's energies favour large dipoles more than r²SCAN's do, so it probably exaggerates differences between layers. The slab's free faces can set its gap. The melt's height is fixed by an assumed volume for each oxide, which the added thickness mostly repeats.", "note": "This is one small glass. Its step scatters from glass to glass by 0.6 to 1.2 V, depending on the layer, so only the mean of many is a prediction. A state's shares are as the DFT code divides it among the atoms, and another division would give other shares.", "zero_of_the_shifts": "The blank only adds HfO₂ to HfO₂, which should shift nothing, yet its vacuum step lies 0.26 ± 0.05 V from that of the stack with no layer, for an unknown cause. So the zero of these shifts is unsure by about that much, and those from the blank were mostly more negative than the measured ones.", "threshold_shift_of_all_cells_V": {"mean": -0.627, "standard_error": 0.074, "cells": 128, "mean_from_the_stack_with_no_layer": -0.362}, "r2SCAN": {"vacuum_step_hafnia_less_silica_eV": -0.381, "slab_gap_eV": 3.724, "highest_filled_state_shares": {"Si": 0.0, "O": 0.95, "Hf": 0.05, "Sr": 0.0, "Ta": 0.0}, "lowest_empty_state_shares": {"Si": 0.01, "O": 0.35, "Hf": 0.09, "Sr": 0.01, "Ta": 0.55}, "threshold_shift_V": -1.038, "largest_force_left_eV_per_angstrom": 0.115, "dopants": {"Sr": {"effective_coordination_number": 5.38, "oxygen_bond_angstrom": 2.608, "share_of_its_oxygens_on_Si": 0.44, "share_of_its_oxygens_on_Hf": 0.5}, "Ta": {"effective_coordination_number": 5.06, "oxygen_bond_angstrom": 1.94, "share_of_its_oxygens_on_Si": 0.3, "share_of_its_oxygens_on_Hf": 0.6}}, "Si_O_Si_bridges": 44, "oxygens_on_one_Si": 8, "O_O_bonds": 0}, "structure_from_the_learned_potentials": {"cell_angstrom": [10.5, 10.5, 30.0], "elements": "Si O O Si Si Si Si O O Si Si O Si O O O O O O Si O O Si O O O O Si O Si O Si O O O O O O Si O O O Si O Si O Si Si O Si O Si Si O O Si O O O O O O O Si O Si O O O O O O O O O Hf Hf Hf O O O Hf O Hf O Hf O Hf Hf Hf O O O Hf O O Hf Hf O O Hf Hf O O O Hf O O Hf O O Hf O O O O O Hf Hf O O Hf O O Hf O O Hf Hf O O O O O O O O O O O Hf O O O O Sr Ta Ta O O O O O Sr O Ta O O Sr O Ta O O O Sr O", "tags": "0001100000110101011101100110010111110111010011111000110111100100101010101212122222122221221121121121212111221112112121221122122221112112112111221111111111111111111111", "positions_angstrom": [[0.76, 0.581, 6.186], [4.452, 4.374, 8.352], [8.65, 3.185, 7.075], [4.157, 3.395, 12.263], [9.646, 3.595, 10.679], [4.683, 7.5, 6.886], [5.706, 1.906, 6.279], [0.191, 9.733, 6.893], [2.17, 0.05, 5.534], [8.631, 1.666, 6.486], [6.184, 6.793, 10.781], [4.7, 6.512, 10.291], [9.533, 9.768, 8.035], [7.424, 3.262, 19.619], [4.379, 6.017, 6.273], [10.296, 2.118, 10.554], [1.183, 1.844, 7.111], [1.699, 0.372, 11.124], [8.21, 3.432, 11.413], [8.406, 10.457, 13.05], [5.341, 3.475, 6.014], [5.756, 10.162, 9.644], [6.967, 4.061, 12.207], [3.704, 10.429, 7.789], [3.813, 7.754, 8.241], [4.404, 10.215, 11.886], [10.471, 4.67, 11.561], [9.352, 4.511, 7.679], [2.787, 3.875, 6.375], [2.12, 7.828, 12.212], [4.206, 8.718, 5.895], [10.39, 5.89, 12.599], [10.207, 10.094, 9.506], [7.171, 4.235, 13.816], [8.477, 8.9, 13.684], [7.073, 0.038, 12.054], [7.197, 1.58, 5.736], [6.101, 8.24, 11.552], [3.184, 4.387, 9.42], [6.602, 5.554, 11.692], [8.646, 0.603, 7.728], [3.551, 4.072, 10.935], [1.56, 3.396, 7.323], [2.054, 3.38, 8.868], [3.362, 7.124, 9.641], [1.89, 6.717, 15.692], [8.205, 7.353, 14.132], [3.234, 0.809, 11.388], [2.655, 8.129, 10.685], [7.62, 7.162, 8.034], [9.89, 1.242, 5.493], [4.726, 0.668, 8.819], [5.881, 9.836, 11.232], [3.315, 2.01, 12.476], [8.622, 8.436, 8.031], [0.096, 0.527, 10.794], [7.226, 6.886, 9.567], [3.84, 1.362, 9.974], [5.719, 3.058, 11.974], [9.582, 4.357, 9.275], [0.354, 4.46, 7.044], [2.287, 9.033, 13.238], [4.675, 0.869, 5.559], [4.265, 4.461, 6.728], [9.733, 0.031, 12.076], [3.661, 10.243, 6.164], [2.436, 5.837, 9.368], [8.454, 5.859, 7.45], [0.574, 7.28, 12.123], [5.608, 1.663, 7.896], [8.396, 0.952, 14.266], [6.298, 7.531, 7.147], [3.537, 5.031, 17.799], [6.541, 1.54, 24.505], [2.757, 1.454, 16.89], [5.103, 1.539, 22.979], [5.58, 3.213, 20.177], [10.358, 5.034, 22.975], [6.215, 10.288, 22.692], [8.986, 5.033, 24.443], [3.689, 6.794, 22.5], [10.353, 1.538, 22.976], [9.388, 2.088, 17.652], [5.1, 8.54, 22.985], [3.687, 10.292, 22.497], [7.688, 10.287, 24.077], [8.947, 3.279, 22.492], [3.627, 6.682, 20.344], [7.691, 6.787, 24.077], [7.691, 3.284, 24.075], [3.298, 8.855, 16.291], [2.238, 10.121, 18.597], [3.729, 8.544, 24.457], [9.289, 3.474, 19.133], [7.816, 8.516, 20.643], [8.941, 6.789, 22.492], [3.605, 10.384, 20.414], [8.913, 10.359, 20.342], [1.289, 8.539, 24.504], [9.84, 7.36, 18.545], [2.438, 6.789, 24.082], [1.652, 3.295, 20.574], [6.224, 3.287, 22.684], [6.966, 5.562, 16.478], [10.178, 10.087, 18.788], [3.698, 3.312, 16.969], [0.974, 3.286, 22.684], [6.546, 5.035, 24.505], [0.75, 1.07, 17.883], [9.036, 7.175, 15.551], [5.281, 3.54, 15.824], [2.44, 3.286, 24.078], [2.469, 5.041, 20.559], [2.113, 7.031, 18.668], [0.967, 6.788, 22.691], [5.018, 8.573, 20.873], [0.965, 10.29, 22.691], [8.995, 6.832, 20.404], [2.436, 10.29, 24.081], [8.981, 8.539, 24.447], [4.832, 10.1, 18.71], [6.367, 8.636, 19.256], [3.731, 1.539, 24.453], [3.696, 3.285, 22.496], [3.423, 6.868, 17.191], [6.216, 6.79, 22.693], [1.294, 5.036, 24.504], [10.352, 8.539, 22.977], [5.107, 5.036, 22.98], [7.471, 6.449, 19.162], [5.116, 1.398, 20.924], [10.265, 8.502, 20.87], [8.937, 10.289, 22.49], [5.078, 5.105, 20.82], [4.638, 2.669, 18.574], [6.541, 8.538, 24.507], [2.46, 1.523, 20.54], [5.308, 0.135, 15.937], [1.288, 1.542, 24.506], [10.004, 4.948, 20.643], [1.052, 8.574, 19.288], [0.32, 0.375, 16.167], [3.735, 5.038, 24.449], [8.981, 1.534, 24.45], [0.66, 5.223, 13.873], [10.135, 3.564, 15.694], [8.352, 6.678, 17.412], [5.947, 5.103, 15.043], [8.905, 6.327, 13.058], [9.98, 1.681, 20.682], [2.204, 3.902, 15.548], [7.32, 8.323, 17.382], [4.098, 4.368, 13.549], [0.649, 8.887, 14.986], [4.324, 6.195, 15.325], [3.916, 10.431, 17.092], [9.233, 4.868, 17.639], [7.387, 10.496, 19.152], [4.641, 8.662, 14.147], [0.983, 3.085, 18.714], [2.518, 5.442, 14.474], [4.76, 7.329, 18.637], [6.637, 6.997, 14.251], [2.51, 8.566, 20.667], [7.867, 0.324, 16.635], [2.933, 6.586, 12.89]]}, "structure_after_r2SCAN": {"cell_angstrom": [10.5, 10.5, 30.0], "elements": "Si O O Si Si Si Si O O Si Si O Si O O O O O O Si O O Si O O O O Si O Si O Si O O O O O O Si O O O Si O Si O Si Si O Si O Si Si O O Si O O O O O O O Si O Si O O O O O O O O O Hf Hf Hf O O O Hf O Hf O Hf O Hf Hf Hf O O O Hf O O Hf Hf O O Hf Hf O O O Hf O O Hf O O Hf O O O O O Hf Hf O O Hf O O Hf O O Hf Hf O O O O O O O O O O O Hf O O O O Sr Ta Ta O O O O O Sr O Ta O O Sr O Ta O O O Sr O", "tags": "0001100000110101011101100110010111110111010011111000110111100100101010101212122222122221221121121121212111221112112121221122122221112112112111221111111111111111111111", "positions_angstrom": [[0.76, 0.581, 6.186], [4.452, 4.374, 8.352], [8.65, 3.185, 7.075], [4.222, 3.362, 12.222], [9.7, 3.547, 10.648], [4.683, 7.5, 6.886], [5.706, 1.906, 6.279], [0.191, 9.733, 6.893], [2.17, 0.05, 5.534], [8.631, 1.666, 6.486], [6.198, 6.755, 10.77], [4.729, 6.454, 10.247], [9.533, 9.768, 8.035], [7.524, 3.193, 19.662], [4.379, 6.017, 6.273], [10.346, 2.079, 10.472], [1.183, 1.844, 7.111], [1.725, 0.349, 11.133], [8.272, 3.369, 11.382], [8.452, 10.361, 13.025], [5.341, 3.475, 6.014], [5.754, 10.15, 9.634], [7.015, 4.002, 12.145], [3.704, 10.429, 7.789], [3.813, 7.754, 8.241], [4.427, 10.202, 11.883], [10.569, 4.57, 11.54], [9.352, 4.511, 7.679], [2.787, 3.875, 6.375], [2.183, 7.768, 12.226], [4.206, 8.718, 5.895], [10.492, 5.789, 12.582], [10.236, 10.064, 9.49], [7.224, 4.141, 13.747], [8.575, 8.783, 13.564], [7.108, -0.037, 12.039], [7.197, 1.58, 5.736], [6.068, 8.198, 11.539], [3.186, 4.384, 9.423], [6.654, 5.503, 11.642], [8.646, 0.603, 7.728], [3.549, 4.057, 10.935], [1.56, 3.396, 7.323], [2.054, 3.38, 8.868], [3.388, 7.107, 9.643], [1.978, 6.587, 15.7], [8.312, 7.262, 14.092], [3.257, 0.791, 11.393], [2.722, 8.113, 10.706], [7.62, 7.162, 8.034], [9.89, 1.242, 5.493], [4.726, 0.668, 8.819], [5.89, 9.802, 11.222], [3.359, 1.998, 12.474], [8.622, 8.436, 8.031], [0.132, 0.501, 10.771], [7.243, 6.895, 9.564], [3.846, 1.357, 9.973], [5.765, 3.011, 11.854], [9.582, 4.357, 9.275], [0.354, 4.46, 7.044], [2.317, 8.97, 13.258], [4.675, 0.869, 5.559], [4.265, 4.461, 6.728], [9.759, 0.034, 12.046], [3.661, 10.243, 6.164], [2.441, 5.835, 9.367], [8.454, 5.859, 7.45], [0.66, 7.177, 12.081], [5.608, 1.663, 7.896], [8.437, 0.806, 14.279], [6.298, 7.531, 7.147], [3.567, 4.902, 17.728], [6.6, 1.43, 24.488], [2.861, 1.369, 16.93], [5.162, 1.429, 22.962], [5.674, 3.114, 20.171], [10.417, 4.924, 22.958], [6.274, 10.178, 22.675], [9.044, 4.923, 24.426], [3.748, 6.684, 22.482], [10.412, 1.429, 22.959], [9.462, 1.978, 17.675], [5.159, 8.43, 22.967], [3.746, 10.182, 22.479], [7.747, 10.178, 24.06], [9.006, 3.169, 22.474], [3.714, 6.577, 20.339], [7.75, 6.677, 24.06], [7.75, 3.174, 24.058], [3.354, 8.745, 16.281], [2.325, 9.998, 18.567], [3.788, 8.434, 24.44], [9.377, 3.387, 19.114], [7.903, 8.391, 20.608], [9.0, 6.679, 22.475], [3.686, 10.281, 20.403], [8.996, 10.239, 20.322], [1.348, 8.429, 24.487], [9.956, 7.237, 18.518], [2.497, 6.679, 24.064], [1.728, 3.206, 20.573], [6.283, 3.177, 22.666], [7.092, 5.475, 16.415], [10.265, 9.968, 18.768], [3.835, 3.193, 16.928], [1.033, 3.177, 22.667], [6.605, 4.925, 24.487], [0.85, 0.986, 17.925], [9.14, 7.13, 15.514], [5.402, 3.461, 15.778], [2.499, 3.177, 24.061], [2.546, 4.947, 20.542], [2.225, 6.937, 18.659], [1.026, 6.679, 22.674], [5.1, 8.46, 20.85], [1.024, 10.18, 22.673], [9.091, 6.718, 20.385], [2.495, 10.18, 24.064], [9.04, 8.429, 24.43], [4.914, 9.973, 18.695], [6.455, 8.514, 19.236], [3.79, 1.429, 24.436], [3.755, 3.175, 22.478], [3.521, 6.756, 17.189], [6.275, 6.68, 22.676], [1.353, 4.926, 24.487], [10.411, 8.43, 22.96], [5.166, 4.926, 22.963], [7.596, 6.307, 19.125], [5.18, 1.291, 20.899], [10.346, 8.383, 20.852], [8.996, 10.18, 22.473], [5.153, 5.004, 20.796], [4.829, 2.588, 18.508], [6.6, 8.428, 24.49], [2.544, 1.429, 20.465], [5.372, 0.0, 15.928], [1.347, 1.432, 24.488], [10.1, 4.842, 20.628], [1.143, 8.462, 19.28], [0.448, 0.385, 16.16], [3.794, 4.928, 24.432], [9.04, 1.424, 24.432], [0.782, 5.129, 13.841], [10.289, 3.37, 15.686], [8.469, 6.561, 17.388], [6.04, 5.032, 14.993], [9.006, 6.206, 13.044], [10.058, 1.564, 20.652], [2.36, 3.769, 15.457], [7.429, 8.211, 17.378], [4.238, 4.34, 13.505], [0.76, 8.819, 15.072], [4.434, 6.145, 15.299], [3.985, 10.314, 17.094], [9.341, 4.754, 17.587], [7.466, 10.387, 19.148], [4.724, 8.582, 14.145], [1.062, 2.99, 18.704], [2.63, 5.355, 14.455], [4.874, 7.181, 18.621], [6.74, 6.917, 14.202], [2.579, 8.472, 20.665], [7.959, 0.229, 16.66], [3.028, 6.538, 12.88]]}, "run_times": ["melt and quench of 2 cells with the learned potential PET-MAD, 64 runs (166 atoms): 3,141 to 6,192 s each on 4 vCPUs (AMD EPYC).", "r²SCAN relaxation, 128 runs (166 atoms): 117 to 1,399 s each on 16 vCPUs (AMD EPYC, Intel Xeon).", "HSE06 single point, 4 runs (166 atoms): 472 to 750 s each on 16 vCPUs (AMD EPYC, Intel Xeon)."]}